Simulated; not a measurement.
{"title": "Selective deposition: Mo(MeCp)(CO)₂(NO) [dicarbonyl(methylcyclopentadienyl)(nitrosyl)molybdenum] on a layer of the inhibitor AcOH [acetic acid] on bare TiN(100)", "layer": {"each_molecule_binds_by": "AcOH → C₂H₃O₂* + ½ H₂", "molecules_in_the_full_cell": 10, "molecules_per_nm2": 5.6, "note": "The layer is taken as given here, whether or not it would form and last at a process's temperature."}, "notation": "A star marks what is bound to the surface, and an inhibitor's group is written as its formula in square brackets.", "series": [{"series": "Selective deposition: Mo(MeCp)(CO)₂(NO) [dicarbonyl(methylcyclopentadienyl)(nitrosyl)molybdenum] on a layer of AcOH [acetic acid] on each surface", "what_changes": "the surface"}, {"series": "Selective deposition: each precursor on a layer of AcOH [acetic acid] on bare TiN(100)", "what_changes": "the precursor"}, {"series": "Selective deposition: Mo(MeCp)(CO)₂(NO) [dicarbonyl(methylcyclopentadienyl)(nitrosyl)molybdenum] on a layer of each inhibitor on bare TiN(100)", "what_changes": "the inhibitor"}], "method": {"slab": "The slab was cut from the bulk crystal, with 4 atomic layers. The lowest 2 are held at the bulk's places. Its pattern was then repeated in a wider cell. Learned potentials proposed the layer's packing. For this record DFT relaxed all but the 80 held atoms of the slab's 230 (Ti₈₀C₂₀H₃₀N₈₀O₂₀), in a periodic cell of 13.36 by 13.36 Å at 90° (1.78 nm²) that is 30 Å high. Those atoms and that height are the full layer's.", "dft": "Plane-wave PAW DFT, with a cutoff of 540 eV (around which the plane waves fade out), a 2×2 mesh of k-points shifted from Γ by 0.5 and 0.5 of a step, Gaussian smearing of 0.2 eV and a dipole correction. Each gas is one molecule in a box, at the same cutoff. Structures were converged on r²SCAN+rVV10's own forces, to 0.05 eV/Å, or at worst 0.1, unless a doubt says otherwise, by our optimiser, in which a learned potential only chooses the next point. Each energy is then a single point with a search for lower electronic states, magnetic ones included. The values in optB88-vdW and rev-vdW-DF2 are such single points on r²SCAN+rVV10's structures, and not those methods' own minima or saddles.", "search": "The structures were proposed by the potential PET-MAD (PET-MAD-S 1.6, learned from r²SCAN without spin), with D3(BJ) added. For binding, the whole precursor was dropped on the layer from up to 22 starts, and the lowest were briefly annealed with the layer. A reaction's own start counts as bound too, unless the potential's way in to it has a hump that would hinder it. A lower start behind such a hump is noted, or listed as a reaction if it binds by over 1.8 eV. Each search's energies count from the lowest, in DFT, of a few forms of the layer alone, among them any lower one that it had itself made. These reactions were searched, unless a note says otherwise: the sort that is fastest on the clean face and up to two others, at the roomiest places that the layer leaves, and the likeliest of a few sorts of attack on the inhibitor. For each, the precursor was lowered into the layer from up to 22 starts, held with its bonds half made, and annealed. The lowest structures were climbed to saddles, or scanned along those bonds. Where the top was low, the precursor was also drawn back out by stages, to look for a higher point on its way in. DFT then converged the best path's top and its products, but didn't follow the path between them. A saddle has a negative curvature in DFT along the reacting bonds, and may have soft unstable motions besides. Where none was reached, the top is a structure that springs held, without the springs' energy, which can lie above or below the true saddle. Where the way in has a top too, the values are for the one whose free energy at 500 K is estimated to be higher, and each rate takes whichever is higher by its own method and temperature. A second learned potential also annealed some of the best structures, and its structure is used where DFT found that clearly lower. A lower pose or path, or another reaction altogether, may exist.", "states": "All of these are r²SCAN+rVV10's, unless a key names another method. An atom's number is its place in the cell, and a bonded neighbour is any atom within about 1.3 times the sum of the covalent radii, which at a saddle can be a mere contact. Energies count from the surface before the step, with any arriving gas far away. The dipole is the whole cell's, and is positive where its positive end is on top. The room above a site is the mean distance to the inhibitors' nearest heavy atom from points 1.5, 3 and 4.5 Å above it, each counted up to 6 Å. Positions are those of the precursor and the atoms that hold it, with the vacuum along +z.", "rates": "Rates are by transition-state theory, from each named method's energies on r²SCAN+rVV10's structures, with a value for each temperature. The spread is the range of the methods' logarithms. rev-vdW-DF2 and optB88-vdW are close kin, so their agreement shows little. Gases are ideal, with their translation, rigid rotation, symmetry number and spin. Estimated vibrations come from a rule of ours, which turns a gas's rigid motions into soft vibrations and is fitted to calculated ones, so their prefactors are only typical ones. On 919 calculated states, most of them outside that fit, it misses the free energy's thermal part by 12% on average (about 13-fold in a rate at 280 °C), and by far more with bulky ligands, so it's shifted to match a like calculated state where there is one. For a bulky precursor that is bonded or reacting on an insulator's layer, that shift instead comes from fits of ours to how tightly its structure is held, made on about 4,000 calculated states. With each face left out in turn, they miss those states' thermal part by 5% on average (about threefold in a rate at 250 °C). They're less sure in the most crowded states, and at a top that is no saddle. On a conductor's layer the same fits are used, and are less sure, since they were made on insulators. They're corrected there by half of their mean miss on the clean face, for that precursor or else for others. Every site is taken to cover 0.2 nm², to match the calculated one, to ignore its neighbours and to trap each molecule that strikes it while it's empty. Desorption follows from that by detailed balance. “At once” marks a constant over kT/h, about 10¹³ s⁻¹, where this theory fails and no spread is given. A reaction's rate is how fast an unreacted site is converted for good, if that were its only reaction. A product can fall back until its by-product leaves, or until a further step uses it up, which is assumed to take a second. Only the time that a site spends unreacted is counted, so a rate can exceed that step's. The rate includes the wait for a molecule, so it can't exceed the collisions, and methods that all reach that limit may still differ on the barrier. Tunnelling, other conformers and a weakly bound molecule's free gliding are left out, so the spread isn't the whole error. These are single steps on an ideal face, and not rates of growth."}, "known_errors": ["This method's transition states missed our check against measurements: r²SCAN+rVV10 put 18 of 19, mostly of small molecules on silicon and metals, lower against the gas than experiments do, and was off by 0.38 eV on average (76% of their mean size, or 3.7 decades in a rate at 250 °C), and rev-vdW-DF2 by 0.30 eV (59%). A second check judged r²SCAN+rVV10's mean errors by pass marks that we fixed beforehand. Its measurements are mostly of small molecules, and its desorptions mostly of weakly bound ones, near 200 K. The 55 free-energy barriers to desorption from metals were 22% off, mostly too high, which passes, but is no better than guessing one value for all (rev-vdW-DF2 was 30% off, mostly too low, and misses). Without Au and Ag r²SCAN+rVV10's error is 32%, which would miss. The 31 on bare oxides and graphite were 18% off, which passes (rev-vdW-DF2 was 29% off, and misses). The 20 prefactors of desorption were 1.5 decades off, mostly too high, which only just passes, but is no better than guessing one value for all. The 16 free-energy barriers to a first reaction on metals were 26% off, mostly too low, which misses (rev-vdW-DF2 was 26% off, mostly too low, and misses). The 14 free-energy barriers to a layer's decomposition on metals were 51% off, mostly too high, which misses, and is no better than guessing one value for all (rev-vdW-DF2 was 50% off, and misses). The worst was four times too high, in a perfect layer that left its fragments no free site, and 3 more layers gave no value. The 10 chances that a precursor reacts at a collision were 4.2 decades off, too high in 8, which misses, and is no better than guessing one value for all (rev-vdW-DF2 was 4.0 decades off, too high in 8, and misses). About half of those references are our estimates from the dose that saturates a face, whereas the calculation is for its best site. The 12 chances that H₂ or CH₄ reacts at a collision with a metal were 1.6 decades off, too high in 12, which passes (rev-vdW-DF2 was 1.0 decades off, too high in 10, and passes). The 43 full layers' densities were 27% off, which misses. On metals the outcome was right for 42 of 43 molecules that react on heating, and 18 of 27 that leave whole, which misses. Another 5 of its slowest cases hadn't ended. No rate was checked for a precursor of Mo, Ru or Hf, on a native oxide, or for any precursor on a layer.", "The layer is one packing in a small periodic cell, on an ideal slab, and a missing molecule repeats in every cell. A real layer has a range of gaps, and boundaries and dirt, and can spread aside to make room. A co-reactant can also change it, as by hydrolysing a silane's remaining ligands. So these numbers don't say whether a real film grows. No barrier in a layer has been checked against a measurement.", "Forty cases on layers were searched again, from another seed and with twice the effort. In r²SCAN+rVV10, 76 bound states moved by 0.06 eV on average (5% of the binding), and three were lower by 0.2 to 0.9 eV. 126 reactions' tops moved by 0.15 eV (13% of their mean distance from the gas's level): 12 were lower by 0.2 to 1.3 eV, and 14 higher by 0.2 to 1.0. So the fastest rate at 250 °C moved over a hundredfold on 17 of 75 faces. Both searches share their potentials and their rules for sites, and can miss the same path.", "Outside the rates, energies are electronic ones, extrapolated to no smearing, with no zero-point, thermal or entropy terms and no spin–orbit coupling. They hold for this slab and coverage, and the slab's size wasn't varied for this case.", "These are calculated steps on ideal slabs, and no forecast of whether or where a film grows, even where the methods agree. A rule that we built on such steps called 22 of 50 published cases of selective deposition rightly (44%), where always saying “no selectivity” gets 25."], "on_the_full_layer": {"the_layer_alone": {"room_above_the_roomiest_site_Å": 2.8, "work_function_eV": 2.81, "dipole_e_Å": -0.32}, "binding": {"value": {"quantity": "adsorption energy of the whole precursor, which is negative where it binds", "eV": {"r²SCAN+rVV10": -0.51, "optB88-vdW": -0.61, "rev-vdW-DF2": -0.4}, "agreement": "The slab's 3 methods with dispersion agree on the sign, and span 0.21 eV, or 41% of r²SCAN+rVV10's value."}, "held_by": "no bond or hydrogen bond, going by distances", "shortest_distances_Å": {"its H to an inhibitor's H": 2.34}, "height_of_its_Mo_above_the_undisturbed_layer's_highest_heavy_atom_Å": 3.4, "bader_charge_of_the_bound_molecule_e": -0.03, "notes": ["rev-vdW-DF2's values are less sure, since the program warned of the bound precursor (density in vacuum)."]}, "reactions": [{"sort": "scission of its N–O bond", "equation": "Mo(MeCp)(CO)₂(NO) → O* + C₈H₇MoNO₂*"}, {"sort": "an attack at a lone pair of the inhibitor's O", "equation": "[C₂H₃O₂]* + Mo(MeCp)(CO)₂(NO) → [C₂H₃O₂]Mo(MeCp)(CO)(NO)* + CO", "outcome": "DFT converged a saddle.", "doubts": ["Its way in between the inhibitors wasn't followed all the way from the gas, and may have a higher point.", "Some of these results are doubtful; see the notes after them."], "values": [{"quantity": "energy of the saddle, from the layer and the gas apart", "eV": {"r²SCAN+rVV10": 1.74, "optB88-vdW": 1.64, "rev-vdW-DF2": 2.01}, "agreement": "The slab's 3 methods with dispersion agree on the sign, and span 0.37 eV, or 21% of r²SCAN+rVV10's value."}, {"quantity": "barrier, from the bound precursor to the saddle", "eV": {"r²SCAN+rVV10": 2.25, "optB88-vdW": 2.25, "rev-vdW-DF2": 2.41}, "agreement": "The slab's 3 methods with dispersion span 0.16 eV, or 7% of r²SCAN+rVV10's value."}, {"quantity": "reaction energy with all the products on the surface, from the layer and the gas apart", "eV": {"r²SCAN+rVV10": 1.45, "optB88-vdW": 1.34, "rev-vdW-DF2": 1.7}, "agreement": "The slab's 3 methods with dispersion agree on the sign, and span 0.36 eV, or 25% of r²SCAN+rVV10's value."}, {"quantity": "reaction energy with its last product in the gas, from the layer and the gas apart", "eV": {"r²SCAN+rVV10": 1.63, "optB88-vdW": 1.54, "rev-vdW-DF2": 1.84}, "agreement": "The slab's 3 methods with dispersion agree on the sign, and span 0.30 eV, or 18% of r²SCAN+rVV10's value."}], "states": [{"state": "the reaction's top", "energy_eV": 1.74, "lengths_Å": {"Mo231–O164": 2.17, "Mo231–C245": 2.58}, "height_of_its_Mo_above_the_undisturbed_layer's_highest_heavy_atom_Å": 0.9, "bonded_neighbours_Å": {"O164": "C162 1.26, Mo231 2.17", "Mo231": "N249 1.80, C247 1.93, C235 2.41, C236 2.42, C232 2.46, C237 2.46, C233 2.47, C245 2.58, O164 2.17", "C245": "O246 1.14, Mo231 2.58"}, "bader_charges_e": {"O164": -1.24, "Mo231": 1.64, "C245": 1.02}, "work_function_eV": 3.78, "dipole_e_Å": -1.28}, {"state": "the products on the surface", "energy_eV": 1.45, "lengths_Å": {"Mo231–O164": 2.19, "Mo231–C245": 3.69}, "height_of_its_Mo_above_the_undisturbed_layer's_highest_heavy_atom_Å": 0.9, "bonded_neighbours_Å": {"O164": "C162 1.26, Mo231 2.19", "Mo231": "N249 1.80, C247 1.93, C235 2.31, C233 2.33, C232 2.36, C237 2.37, C236 2.38, O164 2.19", "C245": "O246 1.13"}, "bader_charges_e": {"O164": -1.25, "Mo231": 1.57, "C245": 1.19}, "work_function_eV": 3.72, "dipole_e_Å": -1.22}, {"state": "the surface without what leaves", "energy_eV": 1.63, "lengths_Å": {"Mo231–O164": 2.2}, "height_of_its_Mo_above_the_undisturbed_layer's_highest_heavy_atom_Å": 1.0, "bonded_neighbours_Å": {"O164": "C162 1.26, Mo231 2.20", "Mo231": "N249 1.80, C247 1.93, C235 2.31, C233 2.32, C232 2.36, C237 2.38, C236 2.38, O164 2.20"}, "bader_charges_e": {"O164": -1.25, "Mo231": 1.57}, "work_function_eV": 3.66, "dipole_e_Å": -1.16}], "positions_Å": {"the reaction's top": "C162 -0.02 -0.64 15.50; O164 0.29 -1.85 15.64; Mo231 0.83 -2.99 17.41; C232 2.47 -1.34 18.20; C233 2.75 -2.56 18.89; C234 2.74 -2.76 20.37; C235 3.13 -3.50 17.90; C236 3.11 -2.87 16.62; C237 2.72 -1.53 16.83; H238 2.16 -0.42 18.68; H239 3.76 -2.70 20.77; H240 2.34 -3.74 20.63; H241 2.14 -2.00 20.87; H242 3.40 -4.53 18.11; H243 3.39 -3.32 15.68; H244 2.60 -0.80 16.05; C245 0.63 -4.78 19.26; O246 -0.22 -5.49 19.54; C247 -0.59 -2.34 18.55; O248 -1.40 -1.95 19.29; N249 -0.19 -4.39 16.93; O250 -0.91 -5.33 16.75"}, "notes_on_the_results": {"doubts": ["Its saddle wasn't followed down to the reactants and the products.", "Bonds that the equation doesn't show have changed in the reaction's top (Ti124–O164 parted), and its energy includes that.", "Bonds that the equation doesn't show have changed in the products on the surface (Ti124–O164 parted), and its energy includes that.", "Bonds that the equation doesn't show have changed in the surface without what leaves (Ti124–O164 parted), and its energy includes that."]}}], "not_searched": ["The clean face's reaction Mo(MeCp)(CO)₂(NO) → Mo(MeCp)(CO)₂* + NO* wasn't searched here.", "The clean face's reaction Mo(MeCp)(CO)₂(NO) → Mo(MeCp)(CO)(NO)* + CO* wasn't searched here."], "rates": {"celsius": [150, 250, 350], "gas_pressure_Pa": 10, "log10_collisions_with_a_site_per_second": [4.2, 4.2, 4.1], "the_whole_molecule": {"vibrations": "estimated", "entropy_of_adsorption_J_per_mol_K_at_250_C_and_1_bar": -191, "desorption": {"log10_rate_constant_per_second": {"r²SCAN+rVV10": ["at once", "at once", "at once"], "rev-vdW-DF2": ["at once", "at once", "at once"], "optB88-vdW": [12.0, "at once", "at once"]}}, "log10_share_of_sites_taken_if_it_did_not_react": {"r²SCAN+rVV10": [-8.9, -9.9, -10.5], "rev-vdW-DF2": [-10.2, -10.9, -11.4], "optB88-vdW": [-7.8, -9.0, -9.7], "spread": [2.4, 1.9, 1.7]}}, "reactions": [{"equation": "Mo(MeCp)(CO)₂(NO) → O* + C₈H₇MoNO₂*"}, {"equation": "[C₂H₃O₂]* + Mo(MeCp)(CO)₂(NO) → [C₂H₃O₂]Mo(MeCp)(CO)(NO)* + CO, where the inhibitor's group is in square brackets", "vibrations": "estimated", "over_its_transition_state_from_the_bound_molecule": {"log10_prefactor_per_second_at_250_C": 11.3, "arrhenius_activation_energy_eV_at_250_C": {"r²SCAN+rVV10": 2.19, "rev-vdW-DF2": 2.35, "optB88-vdW": 2.19}, "log10_rate_constant_per_second": {"r²SCAN+rVV10": [-14.8, -9.8, -6.4], "rev-vdW-DF2": [-16.7, -11.4, -7.7], "optB88-vdW": [-14.7, -9.8, -6.4], "spread": [2.0, 1.6, 1.3]}}, "log10_reverse_rate_constant_per_second": {"r²SCAN+rVV10": [8.8, 9.4, 9.9], "rev-vdW-DF2": [8.5, 9.2, 9.6], "optB88-vdW": [8.6, 9.3, 9.7], "spread": [0.3, 0.2, 0.3]}, "desorption_of_its_by_product": "at once", "log10_chance_that_a_colliding_molecule_reacts_before_it_leaves": {"r²SCAN+rVV10": [-27.9, -23.8, -21.1], "rev-vdW-DF2": [-31.1, -26.5, -23.3], "optB88-vdW": [-26.7, -22.9, -20.3], "spread": [4.4, 3.6, 3.0]}, "log10_rate_per_site_per_second_if_it_were_the_only_reaction": {"r²SCAN+rVV10": [-23.7, -19.7, -16.9], "rev-vdW-DF2": [-26.9, -22.3, -19.2], "optB88-vdW": [-22.5, -18.7, -16.1], "spread": [4.4, 3.6, 3.1]}}]}}, "on_the_layer_with_one_molecule_missing": {"the_layer_alone": {"room_above_the_roomiest_site_Å": 3.3, "work_function_eV": 2.83, "dipole_e_Å": -0.34}, "binding": {"doubts": ["Some of these results are doubtful; see the notes after them."], "value": {"quantity": "adsorption energy of the whole precursor, which is negative where it binds", "eV": {"r²SCAN+rVV10": -1.29, "optB88-vdW": -1.36, "rev-vdW-DF2": -0.97}, "agreement": "The slab's 3 methods with dispersion agree on the sign, and span 0.39 eV, or 30% of r²SCAN+rVV10's value."}, "held_by": "bonding of its O to the face's Ti", "shortest_distances_Å": {"its O to the face's Ti": 2.18}, "height_of_its_Mo_above_the_undisturbed_layer's_highest_heavy_atom_Å": 0.3, "bader_charge_of_the_bound_molecule_e": -0.1, "notes": ["rev-vdW-DF2's values are less sure, since the program warned of the bound precursor (density in vacuum)."], "notes_on_the_results": {"doubts": ["The program warned of the electronic state or energy of the bound precursor (density in vacuum)."]}}, "reactions": [{"sort": "scission of its N–O bond", "equation": "Mo(MeCp)(CO)₂(NO) → O* + C₈H₇MoNO₂*", "outcome": "DFT converged a saddle, which in the learned potential leads from the whole precursor to the products. On the way in between the inhibitors, the potential found no hump that lay above both its own top of the reaction and a level 1.1 eV under the gas.", "doubts": ["Some of these results are doubtful; see the notes after them."], "values": [{"quantity": "energy of the saddle, from the layer and the gas apart", "eV": {"r²SCAN+rVV10": -0.88, "optB88-vdW": -0.88, "rev-vdW-DF2": -0.33}, "agreement": "The slab's 3 methods with dispersion agree on the sign, and span 0.55 eV, or 63% of r²SCAN+rVV10's value."}, {"quantity": "barrier, from the bound precursor to the saddle", "eV": {"r²SCAN+rVV10": 0.41, "optB88-vdW": 0.48, "rev-vdW-DF2": 0.63}, "agreement": "The slab's 3 methods with dispersion span 0.22 eV, or 54% of r²SCAN+rVV10's value."}, {"quantity": "that top less the same reaction's on the clean face, each from its own reactants apart, in its own cell and at its own best site, which needn't be the same one", "eV": {"r²SCAN+rVV10": 1.63, "optB88-vdW": 1.24, "rev-vdW-DF2": 1.42}, "agreement": "The slab's 3 methods with dispersion agree on the sign, and span 0.39 eV, or 24% of r²SCAN+rVV10's value."}, {"quantity": "reaction energy with all the products on the surface, from the layer and the gas apart", "eV": {"r²SCAN+rVV10": -2.66, "optB88-vdW": -2.56, "rev-vdW-DF2": -1.95}, "agreement": "The slab's 3 methods with dispersion agree on the sign, and span 0.71 eV, or 27% of r²SCAN+rVV10's value."}], "notes": ["optB88-vdW's values are less sure, since the program warned of the products on the surface (density in vacuum).", "rev-vdW-DF2's values are less sure, since the program warned of the products on the surface (density in vacuum)."], "states": [{"state": "the reaction's top", "energy_eV": -0.88, "lengths_Å": {"N242–O243": 1.68, "N242–Ti133": 2.14, "O243–Ti127": 1.77}, "height_of_its_Mo_above_the_undisturbed_layer's_highest_heavy_atom_Å": -0.1, "bonded_neighbours_Å": {"Ti127": "O243 1.77, N144 2.12, N149 2.12, N150 2.16, N145 2.18, N107 2.31", "Ti133": "N151 2.11, N145 2.13, N146 2.14, N150 2.14, N242 2.14, N113 2.19", "N242": "O243 1.68, Mo224 1.85, Ti133 2.14", "O243": "N242 1.68, Ti127 1.77"}, "bader_charges_e": {"Ti127": 2.02, "Ti133": 1.98, "N242": -0.72, "O243": -0.79}, "work_function_eV": 3.18, "dipole_e_Å": -0.7}, {"state": "the products on the surface", "energy_eV": -2.66, "lengths_Å": {"N242–O243": 2.63, "N242–Ti133": 1.99, "O243–Ti127": 1.7}, "height_of_its_Mo_above_the_undisturbed_layer's_highest_heavy_atom_Å": -0.6, "bonded_neighbours_Å": {"Ti127": "O243 1.70, N149 2.15, N144 2.16, N150 2.16, N145 2.17, N107 2.50", "Ti133": "N242 1.99, N151 2.09, N146 2.12, N150 2.16, N145 2.17, N113 2.18", "N242": "Mo224 1.73, Ti133 1.99", "O243": "Ti127 1.70, Mo224 2.17"}, "bader_charges_e": {"Ti127": 2.05, "Ti133": 1.97, "N242": -1.02, "O243": -1.05}, "work_function_eV": 2.98, "dipole_e_Å": -0.5}], "positions_Å": {"the reaction's top": "N107 9.36 1.33 10.26; N113 12.02 2.67 10.29; Ti127 9.36 1.32 12.57; Ti133 11.99 2.65 12.48; N144 7.36 1.97 12.29; N145 10.00 3.38 12.27; N146 12.68 4.67 12.40; N149 8.68 -0.68 12.35; N150 11.38 0.61 12.27; N151 13.99 1.98 12.33; Mo224 11.39 2.31 16.33; C225 9.88 0.66 17.35; C226 10.83 0.99 18.37; C227 11.72 0.05 19.10; C228 10.66 2.36 18.67; C229 9.64 2.89 17.83; C230 9.14 1.81 17.04; H231 9.78 -0.29 16.86; H232 11.89 -0.87 18.53; H233 11.27 -0.24 20.05; H234 12.70 0.49 19.32; H235 11.24 2.91 19.40; H236 9.27 3.89 17.86; H237 8.40 1.88 16.26; C238 12.34 4.00 16.48; O239 12.92 4.98 16.69; C240 13.21 1.70 16.64; O241 14.26 1.36 17.00; N242 11.33 2.27 14.49; O243 9.83 1.54 14.25"}, "notes_on_the_results": {"doubts": ["The program warned of the electronic state or energy of the products on the surface (density in vacuum)."]}}], "not_searched": ["No further reaction was searched, since in the learned potential the precursor reacts freely with the face itself."], "rates": {"celsius": [150, 250, 350], "gas_pressure_Pa": 10, "log10_collisions_with_a_site_per_second": [4.2, 4.2, 4.1], "the_whole_molecule": {"vibrations": "estimated", "entropy_of_adsorption_J_per_mol_K_at_250_C_and_1_bar": -209, "desorption": {"log10_prefactor_per_second_at_250_C": 18.9, "arrhenius_activation_energy_eV_at_250_C": {"r²SCAN+rVV10": 1.23, "rev-vdW-DF2": 0.9, "optB88-vdW": 1.29}, "log10_rate_constant_per_second": {"r²SCAN+rVV10": [4.2, 7.0, 8.9], "rev-vdW-DF2": [8.1, 10.2, 11.6], "optB88-vdW": [3.4, 6.4, 8.4], "spread": [4.7, 3.8, 3.2]}}, "log10_share_of_sites_taken_if_it_did_not_react": {"r²SCAN+rVV10": [-0.3, -2.9, -4.8], "rev-vdW-DF2": [-3.9, -6.0, -7.4], "optB88-vdW": [-0.1, -2.3, -4.3], "spread": [3.8, 3.7, 3.1]}}, "reactions": [{"equation": "Mo(MeCp)(CO)₂(NO) → O* + C₈H₇MoNO₂*", "vibrations": "estimated", "over_its_transition_state_from_the_bound_molecule": {"log10_prefactor_per_second_at_250_C": 11.8, "arrhenius_activation_energy_eV_at_250_C": {"r²SCAN+rVV10": 0.39, "rev-vdW-DF2": 0.61, "optB88-vdW": 0.46}, "log10_rate_constant_per_second": {"r²SCAN+rVV10": [7.1, 8.0, 8.6], "rev-vdW-DF2": [4.5, 5.9, 6.8], "optB88-vdW": [6.3, 7.4, 8.1], "spread": [2.6, 2.1, 1.8]}}, "log10_reverse_rate_constant_per_second": {"r²SCAN+rVV10": [-8.2, -4.2, -1.5], "rev-vdW-DF2": [-6.2, -2.5, -0.1], "optB88-vdW": [-7.0, -3.2, -0.6], "spread": [2.0, 1.7, 1.4]}, "log10_chance_that_a_colliding_molecule_reacts_before_it_leaves": {"r²SCAN+rVV10": [0.0, 0.0, -0.5], "rev-vdW-DF2": [-3.6, -4.3, -5.0], "optB88-vdW": [0.0, 0.0, -0.5], "spread": [3.6, 4.3, 4.5]}, "log10_rate_per_site_per_second": {"r²SCAN+rVV10": [4.2, 4.1, 3.6], "rev-vdW-DF2": [0.6, -0.1, -0.9], "optB88-vdW": [4.2, 4.1, 3.6], "spread": [3.6, 4.2, 4.5]}}]}}, "run_times": ["annealing of the layer with the learned potential PET-MAD and D3(BJ), 2 runs (223 to 230 atoms): 407 to 576 s each on 16 vCPUs (Intel Xeon).", "search for the precursor's poses on the layer with the learned potential PET-MAD and D3(BJ), 2 runs (243 to 250 atoms): 864 to 1,221 s each on 16 vCPUs (Intel Xeon).", "search for the precursor's reaction in the layer with the learned potential PET-MAD and D3(BJ), 3 runs (243 to 250 atoms): 2,998 to 4,339 s each on 16 vCPUs (AMD EPYC, Intel Xeon).", "r²SCAN+rVV10 relaxation of a molecule in the DFT code, with the learned potential PET-MAD choosing the steps (20 atoms): 102 s on 16 vCPUs (Intel Xeon).", "r²SCAN+rVV10 single point of a molecule in the DFT code, with a search for lower electronic states (20 atoms): 65 s on 16 vCPUs (AMD EPYC).", "r²SCAN+rVV10 relaxation, with the learned potential PET-MAD choosing the steps, 4 runs (248 to 250 atoms): 203 to 1,079 s each on 32 vCPUs (AMD EPYC, Intel Xeon).", "anneals by molecular dynamics, and relaxations with a learned potential, and not DFT, 4 runs (243 to 250 atoms): 140 to 219 s each on one shared H100.", "r²SCAN+rVV10 single point, with a search for lower electronic states, 7 runs (230 to 250 atoms): 774 to 3,394 s each on 32 vCPUs (AMD EPYC, Intel Xeon).", "r²SCAN+rVV10 relaxation, with the learned potential PET-MAD choosing the steps, 4 runs (223 to 243 atoms): 105 to 490 s each on 16 vCPUs (AMD EPYC).", "r²SCAN+rVV10 held relaxation, with the learned potential PET-MAD choosing the steps (250 atoms): 1,419 s on 32 vCPUs (Intel Xeon).", "r²SCAN+rVV10 search for a saddle in the DFT code, with the learned potential PET-MAD choosing the steps (250 atoms): 2,426 s on 32 vCPUs (AMD EPYC).", "r²SCAN+rVV10 relaxation of a molecule in the DFT code, with the learned potential PET-MAD choosing the steps (2 atoms): 14 s on 8 vCPUs (AMD EPYC).", "r²SCAN+rVV10 single point of a molecule in the DFT code, with a search for lower electronic states (2 atoms): 18 s on 8 vCPUs (AMD EPYC).", "rev-vdW-DF2 single point, with a search for lower electronic states, 6 runs (230 to 250 atoms): 220 to 1,181 s each on 32 vCPUs (AMD EPYC, Intel Xeon).", "optB88-vdW single point, with a search for lower electronic states, 6 runs (230 to 250 atoms): 308 to 1,498 s each on 32 vCPUs (AMD EPYC, Intel Xeon).", "rev-vdW-DF2 single point of a molecule in the DFT code, with a search for lower electronic states (20 atoms): 19 s on 16 vCPUs (AMD EPYC).", "optB88-vdW single point of a molecule in the DFT code, with a search for lower electronic states (20 atoms): 22 s on 16 vCPUs (AMD EPYC).", "rev-vdW-DF2 single point of a molecule in the DFT code, with a search for lower electronic states (2 atoms): 12 s on 8 vCPUs (AMD EPYC).", "optB88-vdW single point of a molecule in the DFT code, with a search for lower electronic states (2 atoms): 10 s on 8 vCPUs (AMD EPYC).", "r²SCAN+rVV10 single point, with a search for lower electronic states, 3 runs (223 to 243 atoms): 1,252 to 2,508 s each on 16 vCPUs (AMD EPYC, Intel Xeon).", "r²SCAN+rVV10 search for a saddle in the DFT code, with the learned potential PET-MAD choosing the steps, 2 runs (243 atoms): 829 to 1,691 s each on 16 vCPUs (AMD EPYC).", "a run of the DFT code that needed more memory (243 atoms): 2,179 s on 16 vCPUs (Intel Xeon).", "rev-vdW-DF2 single point, with a search for lower electronic states, 4 runs (223 to 243 atoms): 472 to 1,337 s each on 16 vCPUs (AMD EPYC, Intel Xeon).", "optB88-vdW single point, with a search for lower electronic states, 4 runs (223 to 243 atoms): 650 to 3,358 s each on 16 vCPUs (AMD EPYC, Intel Xeon)."]}